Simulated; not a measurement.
{"formula": "ScF3", "space_group": "P6/mmm", "property": "band gap", "method": {"name": "HSE06, without phonons or spin–orbit coupling, but for the values that name the coupling", "program": "dft"}, "notes": ["The remaining notes are on the crystal's structure and ground state.", "A real form can lie above another if it is made at high pressure or temperature. DFT can also misrank two forms, as r²SCAN puts rutile above anatase, and hcp Co above bcc."], "values": {"band_gap_eV": 8.8, "gap_type": "indirect", "valence_top_at": "A", "conduction_bottom_at": "Γ", "least_direct_gap_eV": 9.16, "least_direct_gap_at": "M", "band_gap_with_spin_orbit_eV": 8.79}, "structure": {"cell": {"a": 7.832, "c": 4.031}, "sites": [["Sc", "3f", 0.5, 0, 0], ["F", "3g", 0.5, 0, 0.5], ["F", "6l", 0.2141, 0.4282, 0]], "relaxed_in": "r²SCAN", "starting_structure": "a measured one from the Crystallography Open Database"}, "ground_state": {"method": "r²SCAN", "program": "dft", "energy_above_hull_meV_per_atom": 9, "band_gap_eV": 6.99, "magnetic_order": "none"}, "notes_on_the_results": {"notes": ["The gap with spin–orbit coupling is HSE06's, less the 0.01 eV that the coupling takes from the gap in r²SCAN on this structure.", "The remaining notes are on the crystal's structure and ground state.", "The crystal lies 9 meV per atom above another structure of this formula, a measured one (COD 4127282) in space group Pm-3m."], "on_the_method": {"known_error": "In our tests on 19 halides to which it gave over 6 eV, HSE06 was 2 eV narrower than the measured gap on average."}}, "run_times": {"this_property": ["HSE06 single point with band energies (12 atoms, 45 k-points, bands at 6 k-points): 15 s on 16 vCPUs (AMD EPYC).", "r²SCAN+SOC single point with band energies (12 atoms, 54 k-points, with a search for the band edges over many further k-points): 7 s on 16 vCPUs (AMD EPYC).", "Together these used 5.9 vCPU-minutes.", "Of these, the runs added for a study of the band edges with spin–orbit coupling (methods run: r²SCAN+SOC) used 1.9 vCPU-minutes.", "A calculation may also rest on runs that weren't added for it."]}}